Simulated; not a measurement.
{"formula": "Au14ZnSn", "space_group": "P4/mmm", "property": "optical response and colour of a metal", "method": {"name": "r²SCAN", "program": "dft", "known_error": "In our tests on 21 metals, its reflectance near 633 nm missed the measured one by 4 percentage points in the median, but by 19 to 28 in copper, TiN and AuAl₂, and in an earlier test by 38 in VN."}, "notes": ["The spectrum is that of independent particles, without local fields or spin–orbit coupling. The free electrons' damping isn't calculated, but taken as 0.1 eV. The transitions between bands are smeared by 0.1 eV, and their lifetimes, which would smooth peaks and dips, are left out.", "A reflectance is a flat surface's at normal incidence, and the colour is that of its mirror reflection in daylight. They and ε are means over polarisations. The film is free-standing and has that mean ε, and the sunlight is AM1.5G. The sphere is far smaller than the wavelength, and a value for a range is a mean over photon energy.", "r²SCAN puts the filled d bands of Au too high, so any transitions from them begin too low, in a true metal by some tenths of an eV.", "The lowest plasmon is taken as the first energy at which ε₁ rises through zero with an ε₂ under 2, or under 5 if that zero is sharp."], "values": {"unscreened_plasma_energy_of_free_electrons_eV": 6.78, "least_unscreened_plasma_energy_over_polarisations_eV": 6.48, "polarisation_of_plasmon_and_onset": "none, as they are those of the mean ε", "lowest_plasmon_eV": null, "interband_onset_eV": null, "reflectance_percent": {"450 nm": 50, "550 nm": 65, "633 nm": 77, "650 nm": 79}, "permittivity_at_633_nm": {"ε1": -12, "ε2": 7.1}, "interband_ε2": {"0.5 eV": 121, "0.75 eV": 43, "1 eV": 21, "1.25 eV": 12, "1.5 eV": 7.1, "2 eV": 6.6, "3 eV": 8.9, "5 eV": 4.7}, "plasmonic_quality_−ε1/ε2_at_633_nm": 1.7, "colour_CIELAB": {"L*": 85, "a*": 6, "b*": 14, "C*": 16}, "sunlight_absorbed_by_an_opaque_piece_percent": 22, "daylight_through_a_10_nm_film_percent": 45, "width_of_hyperbolic_range_eV": 0.0, "absorption_of_a_small_sphere_in_water_um2_per_um3": {"400 to 700 nm": 27, "700 to 1350 nm": 1.7}, "mean_interband_ε2_from_800_to_2500_nm": 32}, "structure": {"cell": {"a": 5.853, "c": 8.243}, "sites": [["Au", "1a", 0, 0, 0], ["Au", "1c", 0.5, 0.5, 0], ["Au", "2e", 0, 0.5, 0.5], ["Au", "2f", 0, 0.5, 0], ["Au", "8r", 0.2455, 0.2455, 0.2522], ["Zn", "1b", 0, 0, 0.5], ["Sn", "1d", 0.5, 0.5, 0.5]], "relaxed_in": "r²SCAN", "starting_structure": "a calculated one from the Alexandria database"}, "ground_state": {"method": "r²SCAN", "program": "dft", "energy_above_hull_meV_per_atom": 35, "magnetic_order": "none"}, "notes_on_the_results": {"notes": ["The free electrons' plasma energy is 6.78 eV (6.9 across c and 6.5 along c). The mean ε₁ first rises through zero at 5.02 eV, but with an ε₂ of 4.7 that is too damped to count as a plasmon. With such a loss a zero counts only if its width is under a fifth of its energy, and this one's width is more than that energy. The mean ε has no plasmon up to 22 eV.", "Up to 8 eV, the mean ε₂ of the transitions between bands has a local peak of 8.9 at 3.0 eV. It is already over 1 at 0.3 eV, the lowest energy that is looked at, so no onset is given.", "The absorption of a small sphere of it in water has no strong, clear peak between 0.5 and 5 eV, but rises to 73 μm² per μm³ by 5 eV. The sphere's plasmon needs ε₁ near −3.5 and a small ε₂.", "From 4.95 eV to 5.13 eV, ε₁ is negative for one polarisation and positive for another, and that is the widest of several such stretches. But to count as hyperbolic it has to be larger in size than ε₂ in both, and no such range is 0.05 eV wide. Within that stretch it comes nearest at 5.05 eV, where ε is 0.13 + 4.8i across c and −0.14 + 4.7i along c."]}, "run_times": {"this_property": ["r²SCAN single point with independent-particle optics (16 atoms, 216 k-points, 231 bands, k·p interpolation between the k-points): 4.3 min on 4 vCPUs (Intel Xeon)."]}}